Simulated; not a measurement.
{"formula": "C3H6N2O", "space_group": "I4_1/a", "property": "relaxed structure and formation energy", "method": {"name": "r²SCAN+rVV10", "program": "dft", "known_error": "On molecular and organic crystals with hydrogen in our tests, none with a Hubbard U, it put 14 formation energies 0.1 eV per atom below their measured enthalpies, and made volumes 5% too small, on average. Its competing phases and elements may have used any of our builds. Put on one zero, their energies agreed within 0.13 meV per atom in nine of ten, but about one magnetic run in fifty ended in another state."}, "notes": ["The hull is built from a list of measured and predicted phases of these elements, in the same method. Most of those were relaxed by a learned potential and then loosely by DFT, which in a few left the potential's cell as it was.", "The formation energy leaves out zero-point energy, which matters with so much hydrogen, and in our tests those of compounds rich in N–H bonds lay 0.06 to 0.19 eV per atom below their measured enthalpies.", "The cohesive energy is relative to free atoms, and not to free molecules.", "An organic compound can lie far above the hull and still keep, since its bonds change only over high barriers.", "The groups are judged by their atoms' distances, and leave out bonds to metals.", "A label such as C1 counts that element's sites, in the structure's order.", "The formation energy is relative to graphite, H₂ molecules, O₂ molecules and N₂ molecules.", "Our list of phases has no other structure of this formula, so none was compared.", "In a crystal of molecules, the gap in r²SCAN+rVV10 was typically 35 to 45% narrower than by G₀W₀ in our tests."], "structure": {"origin_choice": 2, "cell": {"a": 7.516, "c": 13.039}, "sites": [["C", "8e", 0, 0.25, 0.3251], ["C", "16f", 0.0079, 0.1482, 0.7575], ["H", "16f", 0.0132, 0.5191, 0.893], ["H", "16f", 0.086, 0.4145, 0.7051], ["H", "16f", 0.1423, 0.1051, 0.736], ["O", "8e", 0, 0.25, 0.02], ["N", "16f", 0.0308, 0.3944, 0.8642]], "relaxed_in": "r²SCAN+rVV10", "before_relaxation": {"source": "a measured one from the Crystallography Open Database", "space_group": "I4_1/a", "origin_choice": 2, "cell": {"a": 7.622, "c": 13.163}, "sites": [["C", "8e", 0, 0.25, 0.3245], ["C", "16f", 0.0086, 0.1494, 0.7593], ["H", "16f", 0.0135, 0.496, 0.8903], ["H", "16f", 0.0777, 0.4056, 0.7129], ["H", "16f", 0.1283, 0.112, 0.7397], ["O", "8e", 0, 0.25, 0.0196], ["N", "16f", 0.0289, 0.3927, 0.8651]]}}, "values": {"formation_energy_eV_per_atom": -0.346, "energy_above_hull_meV_per_atom": 110, "cohesive_energy_eV_per_atom": 4.48, "band_gap_eV": 5.46, "gap_is_direct": false, "least_direct_gap_eV": 5.51, "density_g_per_cm3": 1.55, "volume_Å3_per_atom": 7.67, "magnetic_order": "none", "covalent_groups_of_non_metals_per_formula_unit": {"C3H6N2O": 1}, "dimensions_of_bonding": 0, "is_polar": false, "nearest_neighbours_Å": {"H–N": 1.02, "C–H": 1.09, "C–O": 1.24}, "neighbours": {"C1": "1 O at 1.24 Å and 2 N at 1.36 Å", "C2": "2 H at 1.09 and 1.10 Å (108° apart), 1 N at 1.46 Å and 1 C at 1.53 Å (N–C–C 102°)", "H1": "1 N at 1.02 Å, facing 1 O at 2.08 Å (N–H···O 168°)", "H2 and H3": "1 C at 1.09 to 1.10 Å", "O": "1 C at 1.24 Å", "N": "1 H at 1.02 Å and 2 C at 1.36 and 1.46 Å (C–N–C 110°)"}, "lowest_mixture_of_other_formulas": [{"formula": "NH4CH2O2N", "space_group": "Ibam", "share_of_atoms": 0.458, "formation_energy_eV_per_atom": -0.731, "structure_is_from": "the Materials Project"}, {"formula": "NH3", "space_group": "P2_13", "share_of_atoms": 0.333, "formation_energy_eV_per_atom": -0.365, "structure_is_from": "the Materials Project"}, {"formula": "C", "share_of_atoms": 0.208}], "energy_above_that_mixture_meV_per_atom": 110}, "measured": ["Measured at 100 K: a = 7.622 Å and c = 13.163 Å (Taouss et al., Acta Crystallographica C, 2013; COD 2019296). The relaxed volume is 3.7% smaller. In the measured cell, the relaxed fractional coordinates put every atom but H within 0.03 Å of its measured place, and every H within 0.18 Å. A measured place of H is often rough, above all where it was found with X-rays, which hardly see H and put it too near the atom that it is bonded to.", "Measured: volume 7.97 Å³/atom (100 K, diffraction)."], "notes_on_the_results": {"notes": ["DFT reaches this structure both by itself and after a learned potential has taken the relaxation's first steps. No distortion of lower symmetry was looked for, except any that an order of spins or orbitals brings, so the crystal may be unstable against one.", "The strongest bonds, judged by their lengths, form separate C₃H₆ON₂ groups, and the shortest contact between those is H–O at 2.08 Å. Between atoms other than H it is O–O at 2.74 Å.", "The relaxed crystal is itself among the listed phases, and the Materials Project or the COD lists a sample in its space group.", "No moments survive from a start with parallel spins.", "The band gap is indirect, from Γ to the zone-boundary point k = (0.5, 0, 0.5). The least direct gap lies at Γ. Here k is in the reciprocal axes of the conventional cell."]}, "run_times": {"relaxation_and_ground_state": ["The learned potential PET-MAD, first guess at the structure, which DFT may not use (48 atoms): 17 s on 4 vCPUs (Intel Xeon).", "r²SCAN+rVV10 single point, 2 runs (48 atoms, 3×3×3 k-mesh, spin-polarised): 10 to 15 s each on 4 vCPUs.", "r²SCAN+rVV10 relaxation, 2 runs (48 atoms): 9 s (5×5×5 k-mesh, 2 steps) and 18 s (3×3×3 k-mesh, 12 steps) on 16 vCPUs (AMD EPYC).", "r²SCAN+rVV10 relaxation, 2 runs (48 atoms, 16 k-points): 18 s (8 steps) and 27 s (9 steps) on 4 vCPUs (Intel Xeon).", "r²SCAN+rVV10 single point with band energies (48 atoms, 3×3×3 k-mesh, bands at 35 k-points): 9 s on 16 vCPUs (AMD EPYC).", "r²SCAN+rVV10 single point with band energies (48 atoms, 3×3×3 k-mesh, bands at 19 k-points): 11 s on 4 vCPUs (Intel Xeon 6975P-C).", "Together these used 16 vCPU-minutes."]}}